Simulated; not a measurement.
{"formula": "C17H11Cl2N3Zn", "space_group": "P-1", "property": "electric field gradients and quadrupole couplings", "method": {"name": "r²SCAN+rVV10", "program": "dft", "known_error": "In our tests on 74 crystals, 83 quadrupole couplings of various elements lay typically 10% from the measured ones, and within 25% four times in five, though small ones can be far off."}, "notes": ["The gradients are for atoms at rest. Vzz is the tensor's principal value of largest size. A coupling is the size of eQVzz/h, for the isotope's tabulated quadrupole moment Q (Stone, IAEA, INDC(NDS)-0833, 2021). A site's number counts its element's sites in the structure's order.", "Our tests had no ²H, and no ¹⁴N in a molecule. Where water or a CH₃, NH₃ or NH₄ group turns, a measured coupling is an average, and can be far smaller."], "caution": "Some of these results are doubtful; see the notes after them.", "structure": {"cell": {"a": 7.911, "b": 8.242, "c": 12.808, "alpha": 74, "beta": 80.71, "gamma": 67.87}, "sites": [["Zn", "2i", 0.0844, 0.0204, 0.1628], ["C", "2i", 0.0513, 0.6585, 0.7596], ["C", "2i", 0.0738, 0.376, 0.1455], ["C", "2i", 0.1114, 0.5346, 0.1129], ["C", "2i", 0.1165, 0.0586, 0.5881], ["C", "2i", 0.1364, 0.8784, 0.6295], ["C", "2i", 0.1767, 0.5199, 0.7109], ["C", "2i", 0.2105, 0.2862, 0.4479], ["C", "2i", 0.2188, 0.106, 0.4937], ["C", "2i", 0.2421, 0.5509, 0.0281], ["C", "2i", 0.2614, 0.7473, 0.5733], ["C", "2i", 0.282, 0.5636, 0.6197], ["C", "2i", 0.2868, 0.2537, 0.0153], ["C", "2i", 0.3142, 0.327, 0.3555], ["C", "2i", 0.3325, 0.408, 0.9791], ["C", "2i", 0.3397, 0.9651, 0.4419], ["C", "2i", 0.431, 0.1892, 0.3035], ["C", "2i", 0.4441, 0.0136, 0.3452], ["N", "2i", 0.0369, 0.8291, 0.7216], ["N", "2i", 0.1594, 0.239, 0.0956], ["N", "2i", 0.3592, 0.7909, 0.4819], ["H", "2i", 0.022, 0.1599, 0.6294], ["H", "2i", 0.0424, 0.6442, 0.1528], ["H", "2i", 0.1227, 0.3898, 0.4893], ["H", "2i", 0.191, 0.3805, 0.7476], ["H", "2i", 0.271, 0.6751, 0.0015], ["H", "2i", 0.3092, 0.4647, 0.3215], ["H", "2i", 0.3511, 0.14, 0.978], ["H", "2i", 0.3832, 0.4606, 0.582], ["H", "2i", 0.4364, 0.4127, 0.9133], ["H", "2i", 0.4666, 0.0919, 0.694], ["H", "2i", 0.513, 0.2228, 0.23], ["Cl", "2i", 0.1637, 0.011, 0.879], ["Cl", "2i", 0.3232, 0.7737, 0.2052]], "relaxed_in": "r²SCAN+rVV10", "starting_structure": "a measured one from the Crystallography Open Database"}, "values": {"sites": {"Zn": {"Vzz_1e21_V_per_m2": 5.89, "asymmetry": 0.25, "isotope": "67Zn", "quadrupole_coupling_size_MHz": 17.4, "highest_NQR_line_MHz": 5.15}, "C1": {"Vzz_1e21_V_per_m2": 2.78, "asymmetry": 0.53}, "C2": {"Vzz_1e21_V_per_m2": -2.27, "asymmetry": 0.97}, "C3": {"Vzz_1e21_V_per_m2": 3.37, "asymmetry": 0.19}, "C4": {"Vzz_1e21_V_per_m2": 3.22, "asymmetry": 0.19}, "C5": {"Vzz_1e21_V_per_m2": -2.49, "asymmetry": 0.68}, "C6": {"Vzz_1e21_V_per_m2": 2.75, "asymmetry": 0.4}, "C7": {"Vzz_1e21_V_per_m2": 2.53, "asymmetry": 0.49}, "C8": {"Vzz_1e21_V_per_m2": 3.03, "asymmetry": 0.14}, "C9": {"Vzz_1e21_V_per_m2": 4.31, "asymmetry": 0.09}, "C10": {"Vzz_1e21_V_per_m2": 2.55, "asymmetry": 0.53}, "C11": {"Vzz_1e21_V_per_m2": 4.16, "asymmetry": 0.18}, "C12": {"Vzz_1e21_V_per_m2": 3.3, "asymmetry": 0.86}, "C13": {"Vzz_1e21_V_per_m2": 3.44, "asymmetry": 0.18}, "C14": {"Vzz_1e21_V_per_m2": 3.36, "asymmetry": 0.13}, "C15": {"Vzz_1e21_V_per_m2": 2.75, "asymmetry": 0.65}, "C16": {"Vzz_1e21_V_per_m2": 3.3, "asymmetry": 0.17}, "C17": {"Vzz_1e21_V_per_m2": 3.12, "asymmetry": 0.32}, "N1": {"Vzz_1e21_V_per_m2": -6.38, "asymmetry": 0.09, "isotope": "14N", "quadrupole_coupling_size_MHz": 3.15, "highest_NQR_line_MHz": 2.43}, "N2": {"Vzz_1e21_V_per_m2": -6.06, "asymmetry": 0.05, "isotope": "14N", "quadrupole_coupling_size_MHz": 3.0, "highest_NQR_line_MHz": 2.29}, "N3": {"Vzz_1e21_V_per_m2": -9.33, "asymmetry": 0.23, "isotope": "14N", "quadrupole_coupling_size_MHz": 4.61, "highest_NQR_line_MHz": 3.72}, "H1": {"Vzz_1e21_V_per_m2": 2.79, "asymmetry": 0.07, "isotope": "2H", "quadrupole_coupling_size_MHz": 0.192, "highest_NQR_line_MHz": 0.148}, "H2": {"Vzz_1e21_V_per_m2": 2.8, "asymmetry": 0.07, "isotope": "2H", "quadrupole_coupling_size_MHz": 0.194, "highest_NQR_line_MHz": 0.149}, "H3": {"Vzz_1e21_V_per_m2": 2.91, "asymmetry": 0.07, "isotope": "2H", "quadrupole_coupling_size_MHz": 0.201, "highest_NQR_line_MHz": 0.154}, "H4": {"Vzz_1e21_V_per_m2": 2.81, "asymmetry": 0.07, "isotope": "2H", "quadrupole_coupling_size_MHz": 0.194, "highest_NQR_line_MHz": 0.149}, "H5": {"Vzz_1e21_V_per_m2": 2.74, "asymmetry": 0.04, "isotope": "2H", "quadrupole_coupling_size_MHz": 0.189, "highest_NQR_line_MHz": 0.144}, "H6": {"Vzz_1e21_V_per_m2": 2.74, "asymmetry": 0.06, "isotope": "2H", "quadrupole_coupling_size_MHz": 0.189, "highest_NQR_line_MHz": 0.145}, "H7": {"Vzz_1e21_V_per_m2": 2.78, "asymmetry": 0.07, "isotope": "2H", "quadrupole_coupling_size_MHz": 0.192, "highest_NQR_line_MHz": 0.148}, "H8": {"Vzz_1e21_V_per_m2": 2.62, "asymmetry": 0.04, "isotope": "2H", "quadrupole_coupling_size_MHz": 0.181, "highest_NQR_line_MHz": 0.138}, "H9": {"Vzz_1e21_V_per_m2": 2.8, "asymmetry": 0.04, "isotope": "2H", "quadrupole_coupling_size_MHz": 0.193, "highest_NQR_line_MHz": 0.147}, "H10": {"Vzz_1e21_V_per_m2": 2.89, "asymmetry": 0.05, "isotope": "2H", "quadrupole_coupling_size_MHz": 0.2, "highest_NQR_line_MHz": 0.153}, "H11": {"Vzz_1e21_V_per_m2": 2.83, "asymmetry": 0.04, "isotope": "2H", "quadrupole_coupling_size_MHz": 0.195, "highest_NQR_line_MHz": 0.149}, "Cl1": {"Vzz_1e21_V_per_m2": 11.7, "asymmetry": 0.14, "Vzz_axis": "towards a neighbouring Zn", "isotope": "35Cl", "quadrupole_coupling_size_MHz": 23.0, "highest_NQR_line_MHz": 11.5}, "Cl2": {"Vzz_1e21_V_per_m2": 12.2, "asymmetry": 0.18, "Vzz_axis": "towards a neighbouring Zn", "isotope": "35Cl", "quadrupole_coupling_size_MHz": 24.1, "highest_NQR_line_MHz": 12.1}}}, "ground_state": {"method": "r²SCAN+rVV10", "program": "dft", "energy_above_hull_meV_per_atom": 208, "magnetic_order": "none"}, "notes_on_the_results": {"notes": ["By Löwdin's projections, Cl1's p orbital along the axis of Vzz holds 1.80 electrons, and the two across it 1.95 each on average; Cl2's p orbital along the axis of Vzz holds 1.79 electrons, and the two across it 1.96 each on average. These counts move charge from anions to cations, so they compare only between sites with like neighbours, and to about 0.03 electron. In our tests an imbalance of under 0.2 electron followed the gradient poorly.", "Where the asymmetry is near 1, Vzz's sign and axis say little.", "The remaining notes are on the crystal's structure and ground state.", "In our tests on crystals of molecules, so narrow a gap in r²SCAN+rVV10 was typically 25 to 40% narrower than HSE06's, which may itself be too narrow."]}, "run_times": {"this_property": ["r²SCAN+rVV10 single point with electric field gradients (68 atoms, 60 k-points): 41 s on 16 vCPUs (Intel Xeon).", "r²SCAN+rVV10 single point (68 atoms, 60 k-points): 80 s on 16 vCPUs (Intel Xeon).", "Together these used 32 vCPU-minutes."]}}